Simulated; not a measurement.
{"formula": "Cr2AsSe", "space_group": "P-6m2", "property": "Bader charges", "method": {"name": "r²SCAN, with Bader's analysis of the density", "program": "our DFT code", "known_error": "In our tests on over 100 crystals, our DFT code's and VASP's mean charges of an element differed by 0.01 e in the median, and by about 0.3 e at most, in perchlorates, where our DFT code's match a calculation with all the electrons."}, "notes": ["A Bader charge is not an oxidation state: in a salt it's usually smaller, and in an alloy it also counts how the atoms share the space.", "Our own script averages the atoms' charges, and gives any maximum of the density on a bond between two like atoms of a non-metal or metalloid to those atoms.", "Electrons between the atoms, as in an electride, count as an atom's unless the density has a maximum there.", "The remaining notes are on the crystal's structure and ground state.", "r²SCAN can give a metal moments that are too large, or that the real one lacks, and can choose the wrong order.", "r²SCAN's large moments on Cr made several metals' volumes over 5% too large in our tests.", "r²SCAN puts the magnetic metals Cr, Fe and Co too low in energy beside many of their compounds, so this crystal's energy above the hull may be too high."], "structure": {"cell": {"a": 3.693, "c": 6.106}, "sites": [["Cr", "2g", 0, 0, 0.2405], ["As", "1c", "1/3", "2/3", 0], ["Se", "1f", "2/3", "1/3", 0.5]], "relaxed_in": "r²SCAN", "starting_structure": "a calculated one from the Alexandria database"}, "values": {"mean_charges_e": {"Cr": 1.06, "As": -1.07, "Se": -1.06}, "mean_basin_volumes_Å3": {"Cr": 11.6, "As": 24.0, "Se": 24.9}}, "ground_state": {"method": "r²SCAN", "program": "our DFT code", "energy_above_hull_meV_per_atom": 11, "magnetic_order": "ferromagnetic"}, "run_times": {"this_property": ["Our DFT code, r²SCAN single point with Bader charges (4 atoms, 3,888 k-points, spin-polarised): 49 s on 4 vCPUs (AMD EPYC)."]}}